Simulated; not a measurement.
{"formula": "Ba2AgIn3Sn4", "space_group": "P-4m2", "property": "plasma frequency and Fermi velocity", "method": {"name": "r²SCAN", "program": "The DFT code and BoltzTraP2 26.3.1", "known_error": "In our tests on 28 metals, its plasma frequencies missed the measured ones by 13% in the median and were mostly too high, most of all in the magnets Fe and FeSn, at 1.7 and 2.6 times the measured."}, "notes": ["BoltzTraP2 interpolated the bands from 455 irreducible k-points. The sums over the Fermi surface are at 300 K, without spin–orbit coupling. The plasma frequency is Drude's, unscreened. All electrons are taken to have one mean free path λ, which isn't calculated. Correlations that make electrons heavier are left out.", "The remaining notes are on the crystal's structure and ground state.", "r²SCAN puts grey tin, the reference for Sn, about 0.1 eV per atom too far below white tin, the metal (against the real difference in Mehl et al., arXiv:2010.07168). So a metal's formation energy can be about 0.1 eV too high for each Sn atom, as our fit to measured intermetallics also finds, with a wide scatter. That changes its energy above the hull only where elemental Sn is a competing phase."], "values": {"plasma_frequency_eV": 4.22, "rms_fermi_velocity_1e5_m_per_s": 7.87, "resistivity_times_mean_free_path_1e-16_ohm_m2": 24.9, "lowest_plasma_frequency_eV": 1.33, "highest_plasma_frequency_eV": 5.09, "resistivity_times_mean_free_path_along_best_axis_1e-16_ohm_m2": 17.6, "resistivity_times_mean_free_path_along_worst_axis_1e-16_ohm_m2": 144}, "structure": {"cell": {"a": 5.167, "c": 11.374}, "sites": [["Ba", "2g", 0, 0.5, 0.24], ["Ag", "1a", 0, 0, 0], ["In", "1b", 0.5, 0.5, 0], ["In", "2g", 0, 0.5, 0.629], ["Sn", "1c", 0.5, 0.5, 0.5], ["Sn", "1d", 0, 0, 0.5], ["Sn", "2g", 0, 0.5, 0.8774]], "relaxed_in": "r²SCAN", "starting_structure": "a calculated one from the Alexandria database"}, "ground_state": {"method": "r²SCAN", "program": "dft", "energy_above_hull_meV_per_atom": 41, "magnetic_order": "none"}, "notes_on_the_results": {"notes": ["The plasma frequency is 5.09 eV in the ab plane and 1.33 along c, with a root mean square of 4.22. On their own k-mesh, these sums have 0.33 states per eV and atom at the Fermi level.", "The resistivity times λ is 17.6 × 10⁻¹⁶ Ω m² in the ab plane and 144 along c, with a harmonic mean of 24.9."]}, "run_times": {"this_property": ["r²SCAN single point with band energies (10 atoms, 144 k-points, bands at 40 k-points): 34 s on 4 vCPUs (AMD EPYC).", "r²SCAN single point with band energies, 6 runs (10 atoms, 144 k-points): from 13 s (bands at 75 k-points) to 61 s (bands at 320 k-points) on 16 vCPUs (AMD EPYC), summing to 4.0 min.", "BoltzTraP2, band interpolation and Boltzmann transport, 4 runs (10 atoms, 7 bands): from 11 s (40 irreducible k-points) to 15 s (455 irreducible k-points) on 4 vCPUs (AMD EPYC), summing to 52 s.", "Together these used 70 vCPU-minutes."]}}